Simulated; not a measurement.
{"formula": "CaV2O6", "space_group": "C222", "property": "lattice thermal conductivity", "of": {"temperature_K": 300}, "method": {"name": "harmonic phonons by finite displacements in r²SCAN", "program": "Our DFT code for the forces and phonopy 4.13 for the interpolation, with our own scripts for the force constants and sums", "known_error": "In our tests of r²SCAN, 11 of 136 crystals with a measured structure had an imaginary mode, and in 7 crystals whose lowest mode was at 20i to 73i cm⁻¹, VASP's lay within 9 cm⁻¹ of it."}, "notes": ["Wavevectors q are in the reciprocal axes of the conventional cell. After ≡ comes the shortest equivalent one.", "The remaining notes are on the crystal's structure and ground state.", "In our tests on thirteen oxides of pentavalent V, the gap in r²SCAN was from 13% narrower than the measured one to 30% wider, and more often wider."], "structure": {"cell": {"a": 7.894, "b": 12.336, "c": 7.554}, "sites": [["Ca", "2a", 0, 0, 0], ["Ca", "4h", 0, 0.2094, 0.5], ["V", "4k", 0.25, 0.25, 0.9174], ["V", "8l", 0.197, 0.4356, 0.2547], ["O", "4j", 0, 0.5, 0.2295], ["O", "8l", 0.0798, 0.2561, 0.7929], ["O", "8l", 0.1575, 0.0284, 0.7213], ["O", "8l", 0.2059, 0.352, 0.4263], ["O", "8l", 0.2315, 0.1304, 0.0548]], "relaxed_in": "r²SCAN", "starting_structure": "a guess, made by putting other elements into another crystal's structure, and relaxing or resizing it with learned potentials"}, "values": {"conductivity_W_per_m_K": null}, "ground_state": {"method": "r²SCAN", "program": "our DFT code", "energy_above_hull_meV_per_atom": 40, "magnetic_order": "none"}, "notes_on_the_results": {"notes": ["No conductivity was calculated, since the Boltzmann equation needs every phonon to be real.", "There are imaginary modes at 1 of the 6 wavevectors that were calculated. The lowest calculated mode is 17i cm⁻¹ at the zone-boundary point q = (1, 0, 0) ≡ (0, 1, 0). It has 43% of its kinetic energy on O, 41% on V and 17% on Ca. So the crystal would probably distort at 0 K, unless zero-point motion prevents it. Heat can make such a structure stable, which harmonic phonons can't show.", "The remaining notes are on the crystal's structure and ground state.", "The crystal lies 40 meV per atom above another structure of this formula, one from the Materials Project in space group C2/m."]}, "run_times": {"this_property": ["Our DFT code, r²SCAN single point (27 atoms, 4×4×4 k-mesh): 42 s on 4 vCPUs (Intel Xeon).", "Our DFT code, r²SCAN single point, 190 runs: from 8 s (27 atoms, 4×4×4 k-mesh) to 85 s (54 atoms, 32 k-points) on 16 vCPUs, summing to 2.1 h.", "Our DFT code, r²SCAN DFPT permittivity and Born charges with their ground state (27 atoms, 48 k-points, further k-points of its own for the field's response): 34 s on 16 vCPUs (Intel Xeon).", "phonopy, phonon spectrum and thermal properties from given force constants (27 atoms): 8 s on 4 vCPUs (AMD EPYC).", "phonopy, phonon density of states from given force constants (27 atoms): 4 s on 4 vCPUs (AMD EPYC).", "Together these used 34 vCPU-hours."]}}